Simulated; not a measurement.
{"material": "amorphous SiO₂/largely crystalline HfO₂ with an oxide layer of 50% Dy and 50% Zr, at 3.6×10¹⁴ cations/cm²", "family": "thinner and thicker dipole layers between amorphous silica and largely crystalline hafnia", "design": {"dopant": "Dy", "codopant": "Zr", "share": 50, "cations": 4}, "added_cations_1e14_per_cm2": {"Dy": 1.81, "Zr": 1.81}, "method": "Learned potentials made this structure. NEP89 quenched the two films, and PET-MAD relaxed them, and then, with every mass set to 25 u, melted the middle of the stack at 5000 K, held it at 3200 K for 4.5 ps, cooled it to 1400 K in 9 ps and then to 100 K, and relaxed it. r²SCAN in our DFT code at 500 eV (PAW, Γ point, dipole correction) then relaxed it for up to 12 steps, towards 0.12 eV/Å. Atoms tagged 0 stayed where the potentials put them, and those tagged 2 moved as one body. The undoped stacks' and crystalline oxides' values were calculated beforehand in our DFT code, with the same PAW files. A threshold shift is the vacuum step of a blank, which is the same stack with a layer of HfO₂, less this stack's. The learned potential is poor for open 4f shells, so it melted Y in place of Dy, and only the DFT relaxation tells the two apart. There Dy is trivalent, with its 4f electrons held in the core, so their levels are left out of the gap. The blank's layer has as many cations as this one. What HSE06 adds to the blank is taken from a blank with eight. No cell was tested for whether bonds still join the silica to the hafnia.", "check_against_measurements": "At this dose the method failed its check. With La, Al and Y, mean shifts from the blank were 0.165 V off, where predicting no shift gives 0.166, though the three came out in the measured order. From the stack with no layer, which wasn't the check's zero, they were 0.05 V off. The measured values were interpolated or scaled from other doses, and the other elements and quantities are unchecked at this one. Measured with Dy alone, in other stacks: about −0.25 V from a 1 nm cap, of which an unknown share reached the interface (Van Elshocht et al., Journal of Vacuum Science and Technology B 27, 209, 2009). No measured shift was compared for Zr.", "limits": "There is no silicon channel, gate metal or fixed charge, and the layer was put at the interface by hand. The potentials have no explicit long-range electrostatics. PET-MAD's energies favour large dipoles more than r²SCAN's do, so it probably exaggerates differences between layers. The slab's free faces can set its gap. The melt's height is fixed by an assumed volume for each oxide, which the added thickness mostly repeats.", "note": "This is one small glass. Its step scatters from glass to glass by 0.6 to 1.2 V, depending on the layer, so only the mean of many is a prediction. A state's shares are as our DFT code divides it among the atoms, and another division would give other shares.", "caution": "Some of these results are doubtful; see the notes after them.", "zero_of_the_shifts": "The blank only adds HfO₂ to HfO₂, which should shift nothing, yet its vacuum step lies 0.21 ± 0.05 V from that of the stack with no layer, for an unknown cause. So the zero of these shifts is unsure by about that much, and those from the blank were mostly more negative than the measured ones. This layer's mean shift is negative from the blank and positive from the stack with no layer, so the calculation doesn't show which way it moves a threshold.", "threshold_shift_of_all_cells_V": {"mean": -0.064, "standard_error": 0.065, "cells": 128, "mean_from_the_stack_with_no_layer": 0.15}, "r2SCAN": {"vacuum_step_hafnia_less_silica_eV": -1.52, "slab_gap_eV": 3.867, "highest_filled_state_shares": {"O": 0.94, "Si": 0.01, "Hf": 0.03, "Zr": 0.01, "Dy": 0.01}, "lowest_empty_state_shares": {"O": 0.39, "Si": 0.0, "Hf": 0.61, "Zr": 0.0, "Dy": 0.0}, "threshold_shift_V": -0.182, "largest_force_left_eV_per_angstrom": 0.072, "dopants": {"Dy": {"effective_coordination_number": 4.98, "oxygen_bond_angstrom": 2.241, "share_of_its_oxygens_on_Si": 0.58, "share_of_its_oxygens_on_Hf": 0.5}, "Zr": {"effective_coordination_number": 5.17, "oxygen_bond_angstrom": 2.112, "share_of_its_oxygens_on_Si": 0.62, "share_of_its_oxygens_on_Hf": 0.54}}, "Si_O_Si_bridges": 40, "oxygens_on_one_Si": 15, "O_O_bonds": 0}, "structure_from_the_learned_potentials": {"cell_angstrom": [10.5, 10.5, 28.0], "elements": "O Si Si O O Si Si O O Si O O Si O O O O O Si O O O O O O O O O Si O O Si O O O Si Si O O O Si O O O Si O O Si O O Si Si Si O Si O O O O Si O O Si Si Si O Si Si O O O O O O Hf O Hf Hf O O O O Hf Hf O Hf O O O O O O Hf Hf O O Hf Hf O O Hf O O Hf Hf O O O O Hf Hf O O Hf O O Hf O O O O O Hf O O Hf O Hf O Hf O O O O Hf O O O Hf O O O O Hf O O Zr O O O O Zr Dy Dy O", "tags": "01110100000101101000111101010101000000001111011110100011100101011101100111221122212122111222121122112212222111121121112212121211122222121122112111111111111", "positions_angstrom": [[0.079, 10.281, 7.817], [10.009, 2.509, 10.492], [6.808, 4.278, 11.687], [0.766, 3.455, 9.924], [1.404, 2.57, 7.613], [7.122, 2.934, 9.25], [5.028, 10.358, 7.181], [2.867, 2.865, 5.503], [10.083, 4.404, 7.836], [9.795, 4.608, 6.225], [2.537, 8.238, 8.585], [8.667, 2.969, 9.697], [1.362, 2.436, 5.992], [6.318, 7.43, 10.559], [4.273, 1.885, 13.082], [9.0, 10.304, 5.658], [6.455, 9.93, 11.114], [5.268, 10.115, 8.76], [1.043, 3.939, 8.413], [8.203, 4.44, 5.874], [8.464, 9.28, 9.528], [6.769, 2.8, 12.436], [5.591, 5.358, 12.082], [1.895, 0.977, 12.726], [4.459, 1.349, 6.878], [1.801, 7.134, 18.248], [0.972, 0.906, 5.601], [4.032, 0.64, 10.85], [0.024, 10.211, 6.179], [3.884, 7.325, 11.933], [4.045, 9.175, 6.648], [4.334, 2.147, 14.672], [6.815, 3.069, 7.657], [0.403, 8.743, 5.658], [2.076, 5.134, 8.018], [9.358, 0.05, 8.869], [3.682, 5.298, 8.24], [0.218, 3.483, 5.464], [10.279, 6.094, 5.775], [7.656, 1.917, 5.538], [4.986, 6.486, 11.034], [8.437, 2.658, 14.559], [8.149, 4.993, 12.12], [4.206, 0.606, 15.28], [0.621, 7.326, 6.398], [4.14, 5.711, 9.801], [5.809, 2.825, 14.86], [5.489, 0.358, 10.187], [8.479, 8.267, 11.984], [2.228, 7.192, 6.188], [3.417, 0.69, 12.377], [4.264, 2.882, 6.349], [7.805, 0.562, 6.403], [8.265, 0.832, 7.948], [7.006, 2.188, 13.925], [6.307, 1.672, 9.807], [6.504, 4.165, 10.089], [6.435, 10.212, 6.399], [4.238, 3.925, 7.606], [0.404, 5.753, 15.177], [4.31, 6.599, 7.486], [0.574, 8.429, 10.571], [3.308, 7.849, 7.196], [3.256, 8.242, 13.152], [1.044, 8.13, 9.156], [10.072, 0.926, 10.008], [7.058, 3.302, 6.086], [7.454, 8.681, 10.763], [8.797, 8.232, 14.74], [5.545, 3.432, 5.469], [0.199, 7.421, 7.983], [10.019, 2.583, 12.064], [7.017, 7.24, 18.032], [3.986, 9.731, 12.988], [4.292, 3.803, 21.01], [0.41, 3.806, 22.484], [5.716, 5.637, 18.412], [3.174, 7.328, 16.672], [5.707, 5.558, 20.527], [3.178, 5.553, 20.722], [2.852, 0.302, 22.532], [7.884, 5.6, 15.703], [6.956, 2.052, 22.11], [0.486, 5.662, 18.422], [8.429, 5.553, 20.722], [6.956, 9.051, 22.11], [10.154, 1.731, 16.419], [9.93, 0.002, 14.162], [2.05, 9.339, 17.114], [8.101, 7.301, 22.534], [5.661, 3.806, 22.482], [5.705, 2.056, 20.524], [3.415, 3.6, 17.26], [1.707, 9.05, 22.111], [7.101, 9.358, 16.398], [9.69, 3.833, 18.451], [1.706, 5.552, 22.112], [4.293, 7.303, 21.011], [6.968, 0.249, 18.781], [4.603, 3.903, 18.941], [1.706, 2.052, 22.11], [0.411, 0.306, 22.483], [7.052, 4.107, 17.902], [9.544, 3.803, 21.01], [9.543, 7.304, 21.01], [0.41, 7.307, 22.486], [0.456, 2.056, 20.526], [1.657, 8.412, 13.146], [1.92, 6.143, 15.595], [8.46, 7.522, 16.61], [8.576, 3.718, 16.382], [3.179, 9.052, 20.722], [3.175, 3.071, 15.306], [5.974, 9.077, 18.405], [8.102, 0.301, 22.533], [9.73, 7.339, 18.882], [8.644, 0.253, 15.789], [1.718, 4.104, 18.161], [2.851, 7.3, 22.534], [3.178, 2.054, 20.721], [10.313, 6.506, 13.868], [8.428, 9.053, 20.722], [3.502, 0.255, 17.178], [2.852, 3.802, 22.535], [4.661, 8.934, 16.774], [9.542, 0.304, 21.009], [4.782, 2.021, 17.287], [6.38, 2.122, 18.406], [10.275, 0.335, 18.908], [4.292, 0.303, 21.009], [5.66, 0.307, 22.483], [0.457, 5.557, 20.527], [8.428, 2.054, 20.72], [5.66, 7.306, 22.485], [0.486, 8.968, 18.371], [0.457, 9.056, 20.526], [4.583, 7.345, 18.89], [4.365, 10.457, 18.908], [6.957, 5.552, 22.111], [5.707, 9.056, 20.527], [4.258, 5.551, 16.948], [7.714, 1.862, 16.882], [8.102, 3.802, 22.534], [0.405, 2.131, 18.227], [10.495, 4.173, 15.267], [9.617, 9.234, 16.949], [10.178, 8.624, 13.228], [10.152, 6.282, 16.619], [3.712, 7.947, 14.707], [7.006, 0.55, 14.268], [6.217, 7.874, 13.926], [5.58, 9.362, 14.831], [7.814, 6.472, 13.574], [0.334, 2.084, 13.893], [2.257, 1.73, 17.675]]}, "structure_after_r2SCAN": {"cell_angstrom": [10.5, 10.5, 28.0], "elements": "O Si Si O O Si Si O O Si O O Si O O O O O Si O O O O O O O O O Si O O Si O O O Si Si O O O Si O O O Si O O Si O O Si Si Si O Si O O O O Si O O Si Si Si O Si Si O O O O O O Hf O Hf Hf O O O O Hf Hf O Hf O O O O O O Hf Hf O O Hf Hf O O Hf O O Hf Hf O O O O Hf Hf O O Hf O O Hf O O O O O Hf O O Hf O Hf O Hf O O O O Hf O O O Hf O O O O Hf O O Zr O O O O Zr Dy Dy O", "tags": "01110100000101101000111101010101000000001111011110100011100101011101100111221122212122111222121122112212222111121121112212121211122222121122112111111111111", "positions_angstrom": [[0.079, 10.281, 7.817], [10.001, 2.53, 10.449], [6.949, 4.549, 11.465], [0.785, 3.448, 9.917], [1.404, 2.57, 7.613], [7.136, 3.015, 9.222], [5.028, 10.358, 7.181], [2.867, 2.865, 5.503], [10.083, 4.404, 7.836], [9.795, 4.608, 6.225], [2.537, 8.238, 8.585], [8.682, 2.987, 9.632], [1.362, 2.436, 5.992], [6.311, 7.557, 10.379], [4.392, 2.178, 12.672], [9.0, 10.304, 5.658], [6.471, 10.053, 11.045], [5.268, 10.115, 8.76], [1.043, 3.939, 8.413], [8.203, 4.44, 5.874], [8.439, 9.286, 9.407], [6.964, 3.052, 12.137], [5.712, 5.554, 11.965], [1.986, 1.234, 12.552], [4.459, 1.349, 6.878], [1.986, 7.518, 17.916], [0.972, 0.906, 5.601], [3.976, 0.775, 10.599], [0.024, 10.211, 6.179], [3.936, 7.518, 11.763], [4.045, 9.175, 6.648], [4.48, 2.497, 14.249], [6.815, 3.069, 7.657], [0.403, 8.743, 5.658], [2.076, 5.134, 8.018], [9.358, 0.05, 8.869], [3.682, 5.298, 8.24], [0.218, 3.483, 5.464], [10.279, 6.094, 5.775], [7.656, 1.917, 5.538], [5.016, 6.622, 10.915], [8.58, 3.057, 14.278], [8.288, 5.291, 11.829], [4.371, 0.963, 14.874], [0.621, 7.326, 6.398], [4.137, 5.743, 9.787], [5.943, 3.172, 14.469], [5.489, 0.459, 10.108], [8.51, 8.41, 11.812], [2.228, 7.192, 6.188], [3.476, 0.936, 12.138], [4.264, 2.882, 6.349], [7.805, 0.562, 6.403], [8.265, 0.832, 7.948], [7.197, 2.51, 13.636], [6.265, 1.802, 9.784], [6.586, 4.371, 9.894], [6.435, 10.212, 6.399], [4.238, 3.925, 7.606], [0.635, 6.062, 14.842], [4.31, 6.599, 7.486], [0.538, 8.59, 10.511], [3.308, 7.849, 7.196], [3.37, 8.512, 12.938], [1.032, 8.187, 9.124], [10.05, 0.927, 10.022], [7.058, 3.302, 6.086], [7.433, 8.78, 10.646], [8.969, 8.44, 14.427], [5.545, 3.432, 5.469], [0.199, 7.421, 7.983], [9.956, 2.685, 12.003], [7.194, 7.607, 17.73], [4.11, 9.995, 12.742], [4.48, 4.18, 20.564], [0.598, 4.182, 22.039], [5.936, 5.975, 17.978], [3.423, 7.677, 16.42], [5.895, 5.934, 20.082], [3.366, 5.929, 20.276], [3.04, 0.678, 22.087], [8.02, 5.935, 15.469], [7.144, 2.428, 21.665], [0.714, 6.018, 17.989], [8.617, 5.93, 20.277], [7.144, 9.428, 21.665], [10.329, 2.058, 16.055], [10.047, 0.275, 13.886], [2.262, 9.697, 16.743], [8.289, 7.678, 22.089], [5.849, 4.182, 22.037], [5.893, 2.432, 20.079], [3.589, 4.003, 16.796], [1.895, 9.427, 21.666], [7.298, 9.661, 16.036], [9.892, 4.199, 18.058], [1.894, 5.928, 21.667], [4.481, 7.68, 20.566], [7.191, 0.611, 18.362], [4.758, 4.276, 18.507], [1.894, 2.429, 21.665], [0.599, 0.682, 22.038], [7.246, 4.426, 17.607], [9.732, 4.179, 20.565], [9.731, 7.681, 20.565], [0.598, 7.684, 22.041], [0.644, 2.433, 20.081], [1.792, 8.756, 12.945], [2.139, 6.388, 15.377], [8.667, 7.848, 16.317], [8.763, 4.072, 16.081], [3.367, 9.428, 20.277], [3.307, 3.418, 14.859], [6.192, 9.463, 17.984], [8.29, 0.678, 22.088], [9.903, 7.702, 18.435], [8.808, 0.579, 15.486], [1.927, 4.448, 17.798], [3.039, 7.676, 22.089], [3.366, 2.431, 20.276], [10.553, 6.786, 13.523], [8.616, 9.43, 20.277], [3.685, 0.633, 16.759], [3.04, 4.178, 22.09], [4.862, 9.34, 16.392], [9.73, 0.68, 20.564], [4.942, 2.422, 16.832], [6.512, 2.469, 17.997], [10.471, 0.704, 18.488], [4.48, 0.68, 20.564], [5.848, 0.684, 22.038], [0.646, 5.934, 20.082], [8.617, 2.43, 20.275], [5.848, 7.683, 22.04], [0.686, 9.338, 17.954], [0.645, 9.433, 20.081], [4.702, 7.695, 18.401], [4.593, 10.898, 18.482], [7.145, 5.928, 21.666], [5.895, 9.432, 20.082], [4.531, 5.884, 16.499], [7.888, 2.23, 16.531], [8.29, 4.178, 22.089], [0.619, 2.502, 17.834], [10.691, 4.492, 14.973], [9.819, 9.585, 16.557], [10.308, 8.884, 12.912], [10.345, 6.638, 16.23], [3.876, 8.23, 14.458], [7.181, 0.886, 13.973], [6.339, 8.175, 13.585], [5.756, 9.692, 14.46], [7.923, 6.731, 13.329], [0.517, 2.358, 13.736], [2.43, 2.1, 17.202]]}, "notes_on_the_results": {"known_limit": "Where our DFT code holds a lanthanide's 4f shell in the core, it uses pslibrary's PAW files with an added f projector. That projector was set by agreement with VASP, so a repeat in VASP isn't wholly independent. "}, "run_times": ["melt and quench of 2 cells with the learned potential PET-MAD, 64 runs (155 atoms): 1,913 to 5,503 s each on 4 vCPUs (AMD EPYC, Intel Xeon).", "r²SCAN relaxation in our DFT code, 128 runs (155 atoms): 96 to 713 s each on 16 vCPUs (AMD EPYC, Intel Xeon).", "HSE06 single point in our DFT code, 4 runs (155 atoms): 552 to 812 s each on 16 vCPUs (AMD EPYC)."]}